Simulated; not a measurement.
{"formula": "Ti6TaIn", "space_group": "R-3m", "property": "optical response and colour of a metal", "method": {"name": "r²SCAN", "program": "dft", "known_error": "In our tests on 21 metals, its reflectance near 633 nm missed the measured one by 4 percentage points in the median, but by 19 to 28 in copper, TiN and AuAl₂, and in an earlier test by 38 in VN."}, "notes": ["The spectrum is that of independent particles, without local fields or spin–orbit coupling. The free electrons' damping isn't calculated, but taken as 0.1 eV. The transitions between bands are smeared by 0.1 eV, and their lifetimes, which would smooth peaks and dips, are left out.", "A reflectance is a flat surface's at normal incidence, and the colour is that of its mirror reflection in daylight. They and ε are means over polarisations. The film is free-standing and has that mean ε, and the sunlight is AM1.5G. The sphere is far smaller than the wavelength, and a value for a range is a mean over photon energy. The dip is the lowest clear local minimum from 390 to 750 nm, and its place is only rough.", "These are the figures of the magnetic order that is given, and can change much with that order. The plasma energy and colour can be far off if the moments are false.", "The lowest plasmon is taken as the first energy at which ε₁ rises through zero with an ε₂ under 2, or under 5 if that zero is sharp. The strongest peak of energy loss can lie far higher. Over 8 eV ε₁ often grazes zero, so the plasmon can be many eV wide, and another zero could have counted. Its energy hasn't been tested against measurement.", "The remaining notes are on the crystal's structure and ground state.", "r²SCAN can give a metal moments that are too large, or that the real one lacks, and can choose the wrong order."], "caution": "The crystal's structure or ground state is in some doubt; see the notes after the results.", "values": {"unscreened_plasma_energy_of_free_electrons_eV": 2.46, "least_unscreened_plasma_energy_over_polarisations_eV": 2.22, "polarisation_of_plasmon_and_onset": "along c", "lowest_plasmon_eV": 17.26, "interband_onset_eV": null, "reflectance_percent": {"450 nm": 47, "550 nm": 48, "633 nm": 51, "650 nm": 51}, "permittivity_at_633_nm": {"ε1": 2.3, "ε2": 19}, "dip_in_reflectance": {"wavelength_nm": 490, "reflectance_percent": 47}, "interband_ε2": {"0.5 eV": 55, "0.75 eV": 44, "1 eV": 38, "1.25 eV": 29, "1.5 eV": 25, "2 eV": 19, "3 eV": 17, "5 eV": 8.1}, "colour_CIELAB": {"L*": 75, "a*": 2, "b*": 1, "C*": 3}, "sunlight_absorbed_by_an_opaque_piece_percent": 45, "daylight_through_a_10_nm_film_percent": 26, "width_of_hyperbolic_range_eV": 0.0, "absorption_of_a_small_sphere_in_water_um2_per_um3": {"400 to 700 nm": 13, "700 to 1350 nm": 5.2}, "mean_interband_ε2_from_800_to_2500_nm": 37}, "structure": {"cell": {"a": 4.697, "c": 22.816}, "sites": [["Ti", "6c", 0, 0, 0.1208], ["Ti", "6c", 0, 0, 0.2497], ["Ti", "6c", 0, 0, 0.3694], ["Ta", "3a", 0, 0, 0], ["In", "3b", 0, 0, 0.5]], "relaxed_in": "r²SCAN", "starting_structure": "a calculated one from the Alexandria database"}, "ground_state": {"method": "r²SCAN", "program": "dft", "energy_above_hull_meV_per_atom": 39, "magnetic_order": "ferrimagnetic", "kind_of_order_is_decided_in_this_method": false}, "notes_on_the_results": {"notes": ["The free electrons' plasma energy is 2.46 eV (2.2 across c and 2.9 along c). The plasmon is given for light polarised along c, where the crystal conducts best. That polarisation's ε₁ first rises through zero at 0.58 eV, but with an ε₂ of 45 that is too damped to count as a plasmon. The lowest zero that is sharp, or has little loss, is the plasmon at 17.26 eV.", "For light polarised along c, the ε₂ of the transitions between bands is already over 1 at 0.3 eV, the lowest energy that is looked at, so no onset is given. A clear window, in which it stays under 1 just above the plasmon, is looked for only where the plasmon lies under 5 eV.", "The absorption of a small sphere of it in water has no strong, clear peak between 0.5 and 5 eV, but rises to 66 μm² per μm³ by 5 eV. The sphere's plasmon needs ε₁ near −3.5 and a small ε₂.", "From 1.56 eV to 1.67 eV, ε₁ is negative for one polarisation and positive for another, and that is the widest of several such stretches. But to count as hyperbolic it has to be larger in size than ε₂ in both, and no such range is 0.05 eV wide. Within that stretch it comes nearest at 1.61 eV, where ε is 0.93 + 24i across c and −0.97 + 25i along c.", "The remaining notes are on the crystal's structure and ground state.", "The magnetic order is undecided, since the lowest states are too close to rank with confidence."]}, "run_times": {"this_property": ["r²SCAN single point with independent-particle optics (8 atoms, 784 k-points, 131 bands, k·p interpolation between the k-points, spin-polarised): 66 s on 16 vCPUs (Intel Xeon)."]}}